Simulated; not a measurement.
{"film": "Rh", "face": "Rh(111)", "precursor": "Rh(MeCp)(chd)", "co_reactants": ["O2", "NH3"], "abbreviations": {"MeCpH": "1-methylcyclopentadiene, C6H8", "MeCp": "methylcyclopentadienyl, C6H7", "chd": "1,3-cyclohexadiene, C6H8", "C6H6": "benzene, C6H6"}, "about": "A calculated cycle of thermal atomic layer deposition (ALD), in growth on one face of the film itself, so it says nothing of nucleation on another material. Its values are calculated, and use a measurement only where they say so. The precursor and the process may never have been tried, and volatility wasn't calculated. * marks an adsorbed species, (g) a gas and (s) a solid. Formulas show which atoms are joined, and no multiple bonds.", "caveat": "In rev-vdW-DF2's tests of this slab with Cl, CO and an adatom, a finer k-mesh than the energies' moved an energy of adsorption by up to 0.01 eV (0.6%), a wider cell (where the site was the same) by 0.04 eV (2.1%), and more held layers by 0.06 eV (3.0%), where the percentages are of those energies' mean size. The clean slab has no moment in rev-vdW-DF2, but r²SCAN+rVV10 has a magnetic state that is 3 meV an atom lower, which isn't used.", "series": ["Thermal ALD on Rh(111) with O2 and then NH3, in which the metal's precursor changes", "Thermal ALD on Rh(111) from Rh(MeCp)(chd), in which the co-reactant changes", "Thermal ALD from Rh(MeCp)(chd) and O2 and then NH3, in which the film or its face changes"], "conditions": "Rh(MeCp)(chd) at 10 Pa for 2 s, then O2 at 100 Pa for 10 s, then NH3 at 100 Pa for 10 s, each followed by 5 s in vacuum.", "method": {"slab": "The slab was cut from the crystal at rev-vdW-DF2's lattice (a = 3.811 Å), and is 6.6 Å thick, with its lowest 50% of atoms held.", "dft": "Plane-wave PAW DFT in our DFT code. Each adsorbed fragment and each step was calculated alone on a slab about 11 to 14 Å wide. Learned potentials proposed poses and paths, and rev-vdW-DF2 gave the structures and the adsorbates' harmonic vibrations. r²SCAN+rVV10, optB88-vdW and RPBE are single points on those. optB88-vdW is close kin to rev-vdW-DF2, so their agreement shows little. RPBE has no dispersion, and can leave a molecule unbound on those structures, which acts as a false barrier to its landing, so its kinetics means little for bulky precursors. r²SCAN+rVV10 would make this slab a magnet, so for states with a moment it ran without spin, and rev-vdW-DF2's change with spin was added. ", "network": "The steps were listed by rule: the loss of each ligand, the scissions of small fragments, chosen transfers of H and of ligands, and the ways to volatile products. A step outside that list may be faster. A metal complex or silane that any of our cycles doses is taken only in the pose in which it lands, even where a step makes it on the face. Some have a form that is lower by 0.2 to about 2 eV, so such a step can be far too slow. A larger ligand breaks down only by the one or two routes that a rough search with the learned potential PET-MAD found easiest, and takes H in one order. That choice matters: for one Ru precursor, adding other cycles' carbon fragments cut the growth 7 to 600 times, and the precursor's own deposition thousands of times.", "rates": "Harmonic transition-state theory, on the adsorbates' own modes less a saddle's lowest, with those under 50 cm⁻¹ raised to that, and ideal gases with their full entropy. There's no tunnelling, and equivalent paths count once. Diffusion and a molecule's landing in its adsorbed state are assumed to have no barrier. An atom joins or leaves a solid, with no barrier, as a bare adatom. On a flat face a lone one usually lies well above the solid, so the last ligand may leave more easily at a real step or island. A metal atom can also do so with one of the face's O, as at a kink, and in a further run with one halogen. Either can give etching, which may or may not be real. Where DFT's layers of a compound film's own elements, or of Al or Zn, gather into islands, atoms also pass straight between those and the solids, which can speed etching as well as growth, though a step's values are a lone adatom's. Other atoms first have to leave theirs.", "simulation": "Our own mean-field rate equations, with 15 sites a nm² and nothing fitted to measurements, ran from the clean face for up to 100 cycles. Residues can go on building up for thousands, so even a growth that isn't marked as still changing may later fall, or stop. By-products never return, one with a metal, Si or B but no C or H leaves no faster than its vapour pressure in that functional allows (where it isn't also a reactant, and the calculated solids and 100 Pa of O2 can make it up; RPBE's is often many powers of ten above the others', and can give false etching), and the face keeps its structure. In a cycle, residues stay on top and block the face, and a solid that their chemical potentials favour is only noted. The precursor was also run by itself, on the steps that all its cycles on this face share, and once more with its metal's carbides, nitrides, oxides and phosphides free to grow and one atomic layer of the film within reach. Any carbon of its own can also become graphite, with no barrier, in a third such run, and in no other. In those three its own O, and its N except on a nitride, are crowded as its other fragments are. No other solid has a surface of its own, so the model can miss the growth of an oxide that ends a real window. The cycles ended sooner only where they repeated exactly, or were very slow to integrate. Any others are marked as still changing if their deposit varied by over 5% plus 0.005 atoms a nm² in the last 30, unless they swing. A swing's mean can depend on the time steps. Bare foreign adatoms that are under 1e-20 a site name no solid, unless the face also holds islands of them, or bare carbon chains.", "crowding": "A fragment's binding weakens as in DFT's layers of it, or of one with the same two or more atoms other than H, and steeply beyond the densest, which a small cell can make too sharp for a large ligand. Any other, and NH3, is raised by the layer's spreading pressure times its van der Waals footprint, and if it's volatile by at most its binding. Any attraction in DFT's layers is left out, unless single atoms gather into islands. A gas with a calculated vapour pressure counts as volatile above 1e-4 Pa, a sharp switch that can itself start or stop the growth. Only this cycle's own layers lend their curves, so another cycle on this face may crowd the same fragment differently. A molecule that may lie on top of the layer takes almost no room, so one that evaporates slowly can pile up past a layer. A metal complex's saddle is raised as its reactants are, and any other by the mean of its two sides. There are no hydrogen bonds between unlike species, so NH3 and H2O are hindered too much. In 5678 of our rev-vdW-DF2 calculations of a fragment or a saddle in a layer of another, made after this rule was chosen, the mean rise was 0.52 eV, and 0.80 eV by this rule, whose mean error was 0.50 eV (77% of the rises' mean size). 40% of those layers were of O, CO, Cl or F, and 75% on pure metals. A full layer can jam, since a step's products need their whole size in it, which can give a false lack of growth. Growth can be very sensitive to those sizes: making one residue 7% smaller cut one cycle's a hundredfold, and giving fragments that differ only in H their own sizes, in place of one, moved some onsets by over 200 K, in several functionals alike. The model also assumes that H crowds only H, that bare metal atoms crowd only each other, that a co-reactant's own O, N, halogen, Si, B, Al or Zn species crowd only each other (but for O beside a halide or oxide precursor), and that all the rest crowd each other. In DFT's layers those groups do crowd each other. The assumption stands in for a real layer's defects and for reactions on top of it, so the groups' amounts can add up to more than a real face holds. One further run has a single group. Where a layer was calculated in two cells, and its lone fragment binds more strongly in the wider one than in the narrower, that gain is left out, as is any smaller repulsion."}, "checks_against_measurements": ["This model missed our pass mark against published processes (70% of each outcome right, and temperatures within 50 K, better than guessing their median and 75% in order). So did an earlier version, whose cases guided its changes. It ran at its own doses, on flat faces, and is fitted to no case, but wasn't built blind to any. Growth counted, self-limited or not, at any temperature that the paper tried, unless one foreign solid stayed favoured. The figures are rev-vdW-DF2's. Its new cases are too few for a pass. Of 6 processes that grew the metal, it grew it in 3, but all of those are just old cases with one more dose. In 6 that grew an oxide or a nitride, it grew no metal, but nothing else either. For 7 precursors, its temperatures of decomposition were a mean 219 K from the published ones (42% of the absolute temperature; +162 K with its sign), or 120 K (23%; +40 K) if their carbon can become graphite, against 85 K for guessing their median. Many of the published ones are only upper bounds, and one is disputed. On the old cases, which are no test of the changes, it grew the metal in 19 of the 24 that did (RPBE in 4, and rev-vdW-DF2 in 2 if every adsorbate crowds every other), and wrongly in 3 of the 11 that didn't. It was off by 78 K (16%; +58 K) in 18 lowest reported temperatures of growth, against 47 K for guessing, and by 267 K (50%; +255 K) in 8 of decomposition, or 126 K (24%; +37 K) with graphite, against 86 K. Temperatures outside 50 to 650 °C count as those ends, and without graphite 9 of the 15 precursors didn't decompose below 650 °C. Most of the processes that grew the metal burn the ligands of Ru, Rh or Ir, and none confirms the model's growth from a chloride, or of a silicide or an aluminide.", "Against the tabulated enthalpies of 26 whole reactions of 12 precursors (halides, carbonyls and RuO₄), for each molecule of precursor, the mean absolute error was 1.57 eV (47% of the mean size) in rev-vdW-DF2, 1.59 (47%) in r²SCAN+rVV10, 1.94 (57%) in optB88-vdW and 1.76 (52%) in RPBE. Every one was too far uphill in every method, so the methods' spread doesn't show this error. VASP repeated three of them in all but RPBE, and was a further 0.05 to 0.36 eV uphill (2% to 13% of the error). In rev-vdW-DF2, 93 differences between them of over 0.3 eV (5.1 on average) were 15% off, and 95% had the right sign. So rev-vdW-DF2 missed our pass mark (0.5 eV and 15%). For 3 that burn two precursors' ligands, the mean absolute error was 5.53 eV (8.9% of the mean size) in rev-vdW-DF2, 4.46 (7.1%) in r²SCAN+rVV10, 5.67 (9.1%) in optB88-vdW and 4.88 (7.8%) in RPBE. So rev-vdW-DF2 missed our pass mark (the same).", "Against 15 barriers of small molecules on Ru, Rh, Ir and NiAl, derived from measurements (three are those of functionals that match molecular beams, one of them RPBE), the mean absolute error was 0.41 eV (46% of the mean size) in rev-vdW-DF2, 0.50 (55%) in r²SCAN+rVV10, 0.35 (39%) in optB88-vdW and 0.16 (18%) in RPBE. On average rev-vdW-DF2 put the 7 from the gas 0.56 eV (77%) too low, the 5 splittings on the surface 0.29 eV (31%) too low and the 3 recombinations 0.28 eV (22%) too high. In rev-vdW-DF2, 29 differences between them of over 0.2 eV (0.87 on average) were 58% off, and 86% had the right sign. So rev-vdW-DF2 missed our pass mark (0.2 eV and 25%, with differences under 50% off and 85% right in sign). RPBE met it. Trends between faces are barely tested. No measured case had a halogen, a precursor or a large ligand, or was on Mo or a silicide.", "Against 9 binding energies of H, O and small molecules on Ru, Rh and Ir, derived from measurements, the mean absolute error was 0.33 eV (29% of the mean size) in rev-vdW-DF2, 0.49 (43%) in r²SCAN+rVV10, 0.33 (29%) in optB88-vdW and 0.29 (25%) in RPBE. In rev-vdW-DF2, all of them were too strong. RPBE's error is mostly that of NH₃ and two alkanes, which it binds too weakly or not at all. In rev-vdW-DF2, 7 differences between them of over 0.2 eV (0.61 on average) were 25% off, and 100% had the right sign. So rev-vdW-DF2 missed our pass mark (0.2 eV and 25%, with differences under 50% off and 85% right in sign). Trends between faces are barely tested. No measured case had a halogen, a precursor or a large ligand, or was on Mo or a compound."], "this_network": {"fragments": 124, "steps": {"with a saddle": 213, "with no saddle on their lowest proposed path": 1, "with an estimated top": 4, "left out for want of a value": 1}, "layers": 18, "left_out": ["CH2* + O* → CH* + OH*"]}, "how_steps_are_given": "Each functional's list is the reaction energy and the barrier (electronic, in eV), and log10 of the rate constant per second at 200, 300 and 400 °C. All are for the bare face, and count from reactants that lie apart, so crowding changes them. A rate is the constant times each reactant's coverage, and a landing's is for one site at its dose's pressure. The bonds and the prefactor are rev-vdW-DF2's, and the prefactor goes with the electronic barrier at 300 °C. The lists of fastest steps rank only scissions, chosen transfers and desorption, and not additions or most other reverse steps, which may be faster.", "cycle": {"simulation": "rev-vdW-DF2's at 275 °C", "outcome": "self-limited growth", "its last cycle's balance for each Rh atom, to two figures, without traces but with side reactions, which an endless supply of gas can make huge": "Rh(MeCp)(chd)(g) + 8.8 O2(g) → Rh(s) + 0.77 C6H6(g) + 7.3 CO2(g) + 2.4 H2(g) + 2.8 H2O(g)", "route": "One closed route along that cycle's net flows, for one unit of Rh. Others run beside it, so its net reaction needn't be the balance. On balance this route takes up no NH3.", "net": {"reaction": "Rh(MeCp)(chd)(g) + 33/4 O2(g) → Rh(s) + C6H6(g) + 6 CO2(g) + 9/2 H2O(g)", "electronic energy, and free energy at 200, 300 and 400 °C with each gas at 1 bar, in eV": {"rev-vdW-DF2": [-34.84, -36.05, -36.34, -36.63], "r²SCAN+rVV10": [-34.45, -35.66, -35.95, -36.24], "optB88-vdW": [-34.94, -36.15, -36.44, -36.74], "RPBE": [-34.43, -35.64, -35.93, -36.23]}, "agreement": "The functionals agree on the sign at 300 °C, where they differ by up to 0.51 eV, or 1% of its mean size.", "by_other_methods": {"about": "Enthalpy at 298 K, partly from measurement. The gases and the solid's free atoms are in each method, in Gaussians, with rev-vdW-DF2's vibrations. The atoms condense by their elements' measured enthalpies of sublimation (CRC Handbook, 2000), and a compound forms from its elements in rev-vdW-DF2. It has no spin–orbit coupling, whose lowering of a heavy atom would put deposition further downhill. No rate or simulation uses it. Against the tabulated enthalpies of 12 reductions of gaseous halides and oxides by H₂, the mean absolute error was 0.46 eV (20% of the mean size) in ωB97M-V, 0.55 (23%) in ωB97M(2) and 0.35 (15%) in CCSD(T). So ωB97M-V missed our pass mark (0.5 eV and 15%). On the 26 reactions by which the slabs' methods were checked, the mean absolute error was 0.72 eV (21% of the mean size) in ωB97M-V, 0.85 (25%) in ωB97M(2) and 0.32 (9.4%) in CCSD(T). On the 3 that burn ligands, the mean absolute error was 1.68 eV (2.7% of the mean size) in ωB97M-V, 1.68 (2.7%) in ωB97M(2) and 0.32 (2.1%) in CCSD(T) (on the 1 that gave a value). No scored case had Rh or Ir.", "enthalpy_at_25_°C_eV": {"CCSD(T)": -36.78, "ωB97M-V": -36.63, "ωB97M(2)": -36.05}}}, "doses": [{"dose": "Rh(MeCp)(chd)", "sum": "Rh(MeCp)(chd)(g) + 5 O* → Rh(s) + C6H6(g) + CCHCHCHC* + CO2(g) + 3 H2O(g)", "steps": [{"step": "Rh(MeCp)(chd)(g) → Rh(MeCp)(chd)*", "rev-vdW-DF2": [-1.35, 0.0, 3.7, 3.7, 3.6], "r²SCAN+rVV10": [-1.73, 0.0, 3.7, 3.7, 3.6], "optB88-vdW": [-1.36, 0.0, 3.7, 3.7, 3.6], "RPBE": [0.51, 0.51, -6.1, -5.1, -4.3]}, {"step": "Rh(MeCp)(chd)* → Rh(cyclo[C(CH2)CHCHCHCH])(chd)* + H*", "rev-vdW-DF2": [-2.24, 0.35, 10.3, 10.7, 11.1], "r²SCAN+rVV10": [-2.54, 0.31, 10.7, 11.1, 11.4], "optB88-vdW": [-2.16, 0.45, 9.2, 9.9, 10.3], "RPBE": [-1.04, 0.53, 8.4, 9.1, 9.7], "bonds_at_the_saddle": "C–H 1.43 Å", "log10_prefactor": 13.8}, {"step": "Rh(cyclo[C(CH2)CHCHCHCH])(chd)* → Rh(chd)* + cyclo[C(CH2)CHCHCHCH]*", "note": "Its lowest proposed path had no saddle. Any further barrier is the height of a pose on that path over the lowest one.", "rev-vdW-DF2": [-0.29, 0.21, 10.7, 11.1, 11.3], "r²SCAN+rVV10": [-0.23, 0.2, 10.8, 11.1, 11.4], "optB88-vdW": [-0.29, 0.21, 10.7, 11.1, 11.3], "RPBE": [-0.85, 0.18, 11.0, 11.3, 11.6], "log10_prefactor": 12.9}, {"step": "Rh(chd)* → Rh(cyclo[CH2CHCHCHCHCH])* + H*", "rev-vdW-DF2": [-0.45, 0.58, 6.8, 7.7, 8.3], "r²SCAN+rVV10": [-0.64, 0.51, 7.5, 8.3, 8.8], "optB88-vdW": [-0.33, 0.63, 6.2, 7.2, 7.9], "RPBE": [0.3, 1.04, 1.8, 3.5, 4.8], "bonds_at_the_saddle": "C–H 1.18 Å", "log10_prefactor": 12.7}, {"step": "Rh(cyclo[CH2CHCHCHCHCH])* → Rh* + cyclo[CH2CHCHCHCHCH]*", "note": "Its top is the highest of several saddles.", "rev-vdW-DF2": [-0.04, 0.8, 4.4, 5.8, 6.9], "r²SCAN+rVV10": [-0.05, 0.88, 3.5, 5.1, 6.2], "optB88-vdW": [-0.01, 0.79, 4.4, 5.9, 6.9], "RPBE": [0.1, 0.73, 5.1, 6.4, 7.3], "bonds_at_the_saddle": "Rh–C 2.10 Å", "log10_prefactor": 12.8}, {"step": "cyclo[CH2CHCHCHCHCH]* → C6H6* + H*", "rev-vdW-DF2": [-0.6, 0.34, 10.4, 10.8, 11.2], "r²SCAN+rVV10": [-0.66, 0.33, 10.4, 10.9, 11.2], "optB88-vdW": [-0.53, 0.43, 9.5, 10.1, 10.5], "RPBE": [-0.47, 0.44, 9.3, 10.0, 10.4], "bonds_at_the_saddle": "C–H 1.51 Å", "log10_prefactor": 13.8}, {"step": "cyclo[C(CH2)CHCHCHCH]* → cyclo[C(CH)CHCHCHCH]* + H*", "rev-vdW-DF2": [0.47, 0.96, 4.2, 5.7, 6.8], "r²SCAN+rVV10": [0.44, 0.96, 4.2, 5.7, 6.8], "optB88-vdW": [0.59, 1.08, 2.9, 4.7, 5.9], "RPBE": [0.59, 1.08, 2.9, 4.7, 5.9], "bonds_at_the_saddle": "C–H 1.65 Å", "log10_prefactor": 14.2}, {"step": "C6H6* → C6H6(g)", "rev-vdW-DF2": [2.39, 2.39, -7.8, -3.4, -0.4], "r²SCAN+rVV10": [2.81, 2.81, -12.3, -7.1, -3.5], "optB88-vdW": [2.21, 2.21, -5.9, -1.8, 1.0], "RPBE": [0.61, 0.61, 11.1, 12.2, 13.0], "log10_prefactor": 17.6}, {"step": "cyclo[C(CH)CHCHCHCH]* → cyclo[C(C)CHCHCHCH]* + H*", "rev-vdW-DF2": [-0.03, 0.57, 8.2, 9.1, 9.7], "r²SCAN+rVV10": [-0.13, 0.51, 8.8, 9.6, 10.1], "optB88-vdW": [0.06, 0.65, 7.3, 8.4, 9.1], "RPBE": [0.05, 0.63, 7.5, 8.5, 9.2], "bonds_at_the_saddle": "C–H 1.58 Å", "log10_prefactor": 14.1}, {"step": "cyclo[C(C)CHCHCHCH]* → cyclo[C(C)CCHCHCH]* + H*", "rev-vdW-DF2": [0.6, 1.14, 3.0, 4.9, 6.2], "r²SCAN+rVV10": [0.61, 1.19, 2.4, 4.4, 5.8], "optB88-vdW": [0.59, 1.13, 3.1, 5.0, 6.3], "RPBE": [0.45, 1.01, 4.3, 6.0, 7.2], "bonds_at_the_saddle": "C–H 1.63 Å", "log10_prefactor": 14.9}, {"step": "cyclo[C(C)CCHCHCH]* → CCHCHCHCC*", "rev-vdW-DF2": [-0.41, 0.73, 6.2, 7.6, 8.5], "r²SCAN+rVV10": [-0.42, 0.79, 5.5, 7.0, 8.0], "optB88-vdW": [-0.47, 0.71, 6.4, 7.7, 8.6], "RPBE": [-0.63, 0.57, 7.9, 9.0, 9.7], "bonds_at_the_saddle": "C–C 1.94 Å", "log10_prefactor": 13.9}, {"step": "CCHCHCHCC* → CCHCHCHC* + C*", "rev-vdW-DF2": [-0.44, 0.83, 4.7, 6.1, 7.1], "r²SCAN+rVV10": [-0.67, 0.8, 4.9, 6.3, 7.3], "optB88-vdW": [-0.29, 0.92, 3.7, 5.3, 6.4], "RPBE": [-0.06, 0.98, 3.0, 4.7, 6.0], "bonds_at_the_saddle": "C–C 1.97 Å", "log10_prefactor": 13.4}, {"step": "Rh* → Rh(s)", "reaction_energy_eV": {"rev-vdW-DF2": -1.55, "r²SCAN+rVV10": -1.62, "optB88-vdW": -1.47, "RPBE": -1.36}}, {"step": "H* + O* → OH*", "times": "6", "rev-vdW-DF2": [0.29, 1.29, 0.6, 2.9, 4.5], "r²SCAN+rVV10": [0.29, 1.4, -0.6, 1.9, 3.7], "optB88-vdW": [0.25, 1.3, 0.4, 2.8, 4.4], "RPBE": [0.3, 1.27, 0.8, 3.1, 4.7], "bonds_at_the_saddle": "O–H 1.36 Å", "log10_prefactor": 14.2}, {"step": "2 OH* → H2O* + O*", "times": "3", "rev-vdW-DF2": [-0.26, 0.11, 12.1, 12.2, 12.2], "r²SCAN+rVV10": [-0.11, 0.26, 10.5, 10.9, 11.1], "optB88-vdW": [-0.26, 0.11, 12.1, 12.2, 12.2], "RPBE": [-0.53, 0.0, 13.0, 13.1, 13.1], "bonds_at_the_saddle": "O–H 1.32 Å, H–O 1.14 Å", "log10_prefactor": 13.2}, {"step": "H2O* → H2O(g)", "times": "3", "rev-vdW-DF2": [0.5, 0.5, 10.1, 10.8, 11.3], "r²SCAN+rVV10": [0.64, 0.64, 8.6, 9.6, 10.2], "optB88-vdW": [0.51, 0.51, 10.0, 10.7, 11.2], "RPBE": [0.08, 0.08, 13.0, 13.1, 13.1], "log10_prefactor": 15.2}, {"step": "CCHCHCO* → CHCHC* + CO*", "rev-vdW-DF2": [-0.43, 0.87, 4.9, 6.5, 7.6], "r²SCAN+rVV10": [-0.47, 0.92, 4.3, 6.0, 7.2], "optB88-vdW": [-0.42, 0.87, 4.9, 6.5, 7.6], "RPBE": [-0.56, 0.68, 6.9, 8.1, 9.0], "bonds_at_the_saddle": "C–C 1.80 Å", "log10_prefactor": 14.1}, {"step": "CHCHC* + C* → CCHCHC*", "rev-vdW-DF2": [-0.54, 0.99, 2.3, 4.2, 5.5], "r²SCAN+rVV10": [-0.39, 1.15, 0.7, 2.8, 4.3], "optB88-vdW": [-0.56, 1.0, 2.2, 4.1, 5.4], "RPBE": [-0.59, 0.99, 2.4, 4.2, 5.5], "bonds_at_the_saddle": "C–C 2.08 Å", "log10_prefactor": 12.9}, {"step": "CCHCHC* + O* → CCHCHCO*", "rev-vdW-DF2": [0.0, 1.73, -4.7, -1.5, 0.8], "r²SCAN+rVV10": [0.07, 1.94, -6.9, -3.3, -0.8], "optB88-vdW": [-0.02, 1.65, -3.8, -0.8, 1.4], "RPBE": [-0.1, 1.61, -3.4, -0.4, 1.7], "bonds_at_the_saddle": "C–O 1.89 Å", "log10_prefactor": 13.8}, {"step": "CO* + O* → CO2*", "rev-vdW-DF2": [0.95, 1.43, -2.1, 0.6, 2.5], "r²SCAN+rVV10": [1.12, 1.54, -3.2, -0.3, 1.7], "optB88-vdW": [0.86, 1.39, -1.6, 1.0, 2.9], "RPBE": [0.38, 1.36, -1.2, 1.3, 3.1], "bonds_at_the_saddle": "O–C 1.78 Å", "log10_prefactor": 13.2}, {"step": "CO2* → CO2(g)", "rev-vdW-DF2": [0.17, 0.17, 12.3, 12.4, 12.5], "r²SCAN+rVV10": [0.27, 0.27, 11.3, 11.6, 11.8], "optB88-vdW": [0.23, 0.23, 11.7, 11.9, 12.1], "RPBE": [-0.11, 0.0, 13.0, 13.1, 13.1], "log10_prefactor": 14.0}]}, {"dose": "O2", "sum": "CCHCHCHC* + 33/4 O2(g) → 5 CO2(g) + 3/2 H2O(g) + 5 O*", "steps": [{"step": "O2(g) → O2*", "times": "33/4", "rev-vdW-DF2": [-1.7, 0.0, 5.2, 5.1, 5.1], "r²SCAN+rVV10": [-1.71, 0.0, 5.2, 5.1, 5.1], "optB88-vdW": [-1.73, 0.0, 5.2, 5.1, 5.1], "RPBE": [-0.92, 0.0, 5.2, 5.1, 5.1]}, {"step": "O2* → 2 O*", "times": "33/4", "rev-vdW-DF2": [-2.72, 0.09, 12.3, 12.4, 12.5], "r²SCAN+rVV10": [-2.93, 0.15, 11.6, 11.9, 12.0], "optB88-vdW": [-2.72, 0.08, 12.4, 12.5, 12.6], "RPBE": [-2.58, 0.11, 12.0, 12.2, 12.3], "bonds_at_the_saddle": "O–O 1.65 Å", "log10_prefactor": 13.2}, {"step": "CCHCHCHC* + O* → CCHCHCHCO*", "rev-vdW-DF2": [0.28, 1.66, -4.6, -1.5, 0.6], "r²SCAN+rVV10": [0.32, 1.81, -6.2, -2.8, -0.5], "optB88-vdW": [0.32, 1.68, -4.8, -1.7, 0.5], "RPBE": [0.29, 1.7, -5.0, -1.9, 0.4], "bonds_at_the_saddle": "C–O 1.89 Å", "log10_prefactor": 13.1}, {"step": "CCHCHCHCO* → CHCHCHC* + CO*", "rev-vdW-DF2": [-0.66, 0.7, 6.7, 8.0, 8.8], "r²SCAN+rVV10": [-0.68, 0.77, 6.0, 7.3, 8.3], "optB88-vdW": [-0.6, 0.71, 6.6, 7.9, 8.8], "RPBE": [-0.77, 0.53, 8.6, 9.5, 10.1], "bonds_at_the_saddle": "C–C 1.82 Å", "log10_prefactor": 14.1}, {"step": "CHCHCHC* → CCHCHC* + H*", "rev-vdW-DF2": [-0.25, 0.33, 10.8, 11.2, 11.5], "r²SCAN+rVV10": [-0.31, 0.3, 11.0, 11.4, 11.7], "optB88-vdW": [-0.21, 0.38, 10.2, 10.7, 11.1], "RPBE": [-0.23, 0.36, 10.4, 10.9, 11.3], "bonds_at_the_saddle": "C–H 1.57 Å", "log10_prefactor": 14.1}, {"step": "CCHCHC* + O* → CCHCHCO*", "values": "as above"}, {"step": "CCHCHCO* → CHCHC* + CO*", "values": "as above"}, {"step": "CHCHC* → CCHC* + H*", "rev-vdW-DF2": [0.23, 0.75, 6.4, 7.6, 8.4], "r²SCAN+rVV10": [0.19, 0.75, 6.4, 7.6, 8.4], "optB88-vdW": [0.32, 0.84, 5.5, 6.8, 7.8], "RPBE": [0.29, 0.81, 5.8, 7.1, 8.0], "bonds_at_the_saddle": "C–H 1.63 Å", "log10_prefactor": 14.2}, {"step": "CCHC* → CHC* + C*", "rev-vdW-DF2": [-0.02, 1.13, 2.1, 4.2, 5.6], "r²SCAN+rVV10": [-0.18, 1.13, 2.2, 4.2, 5.6], "optB88-vdW": [0.04, 1.13, 2.2, 4.2, 5.6], "RPBE": [0.07, 1.18, 1.6, 3.7, 5.2], "bonds_at_the_saddle": "C–C 2.15 Å", "log10_prefactor": 14.1}, {"step": "CHC* → CH* + C*", "rev-vdW-DF2": [-0.45, 0.87, 3.6, 5.2, 6.3], "r²SCAN+rVV10": [-0.57, 0.85, 3.9, 5.4, 6.5], "optB88-vdW": [-0.45, 0.86, 3.7, 5.2, 6.3], "RPBE": [-0.42, 0.87, 3.6, 5.1, 6.3], "bonds_at_the_saddle": "C–C 2.29 Å", "log10_prefactor": 12.8}, {"step": "CH* + O* → HCO*", "rev-vdW-DF2": [0.4, 1.68, -4.6, -1.5, 0.7], "r²SCAN+rVV10": [0.52, 1.84, -6.3, -2.9, -0.4], "optB88-vdW": [0.36, 1.69, -4.6, -1.5, 0.7], "RPBE": [0.28, 1.66, -4.4, -1.3, 0.9], "bonds_at_the_saddle": "C–O 1.81 Å", "log10_prefactor": 13.3}, {"step": "HCO* → CO* + H*", "rev-vdW-DF2": [-1.08, 0.34, 10.3, 10.8, 11.2], "r²SCAN+rVV10": [-1.15, 0.31, 10.7, 11.2, 11.5], "optB88-vdW": [-1.01, 0.39, 9.8, 10.4, 10.9], "RPBE": [-1.15, 0.35, 10.2, 10.8, 11.2], "bonds_at_the_saddle": "C–H 1.19 Å", "log10_prefactor": 13.9}, {"step": "C* + O* → CO*", "times": "2", "rev-vdW-DF2": [-0.96, 1.84, -6.1, -2.7, -0.3], "r²SCAN+rVV10": [-0.79, 2.03, -8.2, -4.4, -1.8], "optB88-vdW": [-1.0, 1.84, -6.1, -2.7, -0.3], "RPBE": [-1.24, 1.8, -5.7, -2.4, 0.0], "bonds_at_the_saddle": "C–O 1.86 Å", "log10_prefactor": 13.5}, {"step": "CO* + O* → CO2*", "times": "5", "values": "as above"}, {"step": "CO2* → CO2(g)", "times": "5", "values": "as above"}, {"step": "H* + O* → OH*", "times": "3", "values": "as above"}, {"step": "2 OH* → H2O* + O*", "times": "3/2", "values": "as above"}, {"step": "H2O* → H2O(g)", "times": "3/2", "values": "as above"}]}]}, "competing_reactions": {"fastest_steps_of_each_reactant_and_ligand": {"Rh(MeCp)(chd)*": [{"step": "Rh(MeCp)(chd)* → Rh(cyclo[C(CH2)CHCHCHCH])(chd)* + H*", "values": "as above"}, {"step": "Rh(MeCp)(chd)* + O* → Rh(chd)* + cyclo[C(CH3)(O)CHCHCHCH]*", "note": "Its top isn't a converged saddle, but is held where a learned potential's was.", "rev-vdW-DF2": [-1.17, 0.26, 9.5, 9.9, 10.2], "r²SCAN+rVV10": [-1.21, 0.28, 9.3, 9.7, 10.1], "optB88-vdW": [-1.19, 0.23, 9.7, 10.1, 10.4], "RPBE": [-0.84, 0.47, 7.3, 8.1, 8.7], "log10_prefactor": 12.2}, {"step": "Rh(MeCp)(chd)* → Rh(chd)* + (MeCp)*", "note": "Its top isn't a converged saddle, but is held where a learned potential's was.", "rev-vdW-DF2": [-2.11, 0.34, 8.5, 9.1, 9.5], "r²SCAN+rVV10": [-2.26, 0.36, 8.3, 8.9, 9.4], "optB88-vdW": [-2.11, 0.34, 8.5, 9.1, 9.6], "RPBE": [-1.68, 0.43, 7.6, 8.4, 8.9], "log10_prefactor": 12.1}, {"step": "Rh(MeCp)(chd)* → Rh(MeCp)(chd)(g)", "rev-vdW-DF2": [1.35, 1.35, 3.0, 5.4, 7.1], "r²SCAN+rVV10": [1.73, 1.73, -1.1, 2.1, 4.3], "optB88-vdW": [1.36, 1.36, 2.8, 5.3, 7.0], "RPBE": [-0.51, 0.0, 13.0, 13.1, 13.1], "log10_prefactor": 17.3}], "O2*": [{"step": "O2* → 2 O*", "values": "as above"}, {"step": "O2* → O2(g)", "rev-vdW-DF2": [1.7, 1.7, -1.0, 2.1, 4.2], "r²SCAN+rVV10": [1.71, 1.71, -1.1, 2.0, 4.1], "optB88-vdW": [1.73, 1.73, -1.3, 1.8, 3.9], "RPBE": [0.92, 0.92, 7.3, 8.9, 10.0], "log10_prefactor": 17.0}], "NH3*": [{"step": "NH3* → NH3(g)", "rev-vdW-DF2": [1.14, 1.14, 4.3, 6.2, 7.5], "r²SCAN+rVV10": [1.26, 1.26, 3.0, 5.1, 6.5], "optB88-vdW": [1.13, 1.13, 4.4, 6.2, 7.5], "RPBE": [0.59, 0.59, 10.1, 11.0, 11.6], "log10_prefactor": 16.2}, {"step": "NH3* + O* → NH2* + OH*", "rev-vdW-DF2": [0.42, 1.04, 2.2, 4.0, 5.2], "r²SCAN+rVV10": [0.34, 1.04, 2.1, 3.9, 5.2], "optB88-vdW": [0.44, 1.03, 2.2, 4.0, 5.3], "RPBE": [0.59, 1.06, 1.9, 3.7, 5.0], "bonds_at_the_saddle": "N–H 2.11 Å, H–O 0.99 Å", "log10_prefactor": 13.1}, {"step": "NH3* + NH* → 2 NH2*", "rev-vdW-DF2": [0.42, 1.15, 1.4, 3.3, 4.6], "r²SCAN+rVV10": [0.39, 1.19, 1.0, 2.9, 4.3], "optB88-vdW": [0.41, 1.15, 1.4, 3.3, 4.6], "RPBE": [0.48, 1.18, 1.1, 3.1, 4.4], "bonds_at_the_saddle": "N–H 1.21 Å, H–N 1.38 Å", "log10_prefactor": 13.4}, {"step": "NH3* → NH2* + H*", "rev-vdW-DF2": [0.13, 1.37, -0.7, 1.6, 3.2], "r²SCAN+rVV10": [0.05, 1.38, -0.8, 1.5, 3.1], "optB88-vdW": [0.19, 1.42, -1.3, 1.1, 2.7], "RPBE": [0.29, 1.52, -2.3, 0.2, 2.0], "bonds_at_the_saddle": "N–H 1.43 Å", "log10_prefactor": 13.6}], "(MeCp)*": [{"step": "(MeCp)* → cyclo[C(CH2)CHCHCHCH]* + H*", "rev-vdW-DF2": [-0.42, 0.38, 10.3, 10.8, 11.2], "r²SCAN+rVV10": [-0.51, 0.34, 10.8, 11.2, 11.5], "optB88-vdW": [-0.34, 0.47, 9.3, 10.0, 10.5], "RPBE": [-0.21, 0.56, 8.4, 9.3, 9.8], "bonds_at_the_saddle": "C–H 1.42 Å", "log10_prefactor": 14.1}, {"step": "(MeCp)* + O* → cyclo[C(CH2)CHCHCHCH]* + OH*", "rev-vdW-DF2": [-0.13, 1.1, 2.3, 4.1, 5.3], "r²SCAN+rVV10": [-0.23, 1.16, 1.7, 3.6, 4.9], "optB88-vdW": [-0.09, 1.11, 2.2, 4.0, 5.3], "RPBE": [0.09, 1.16, 1.6, 3.6, 4.9], "bonds_at_the_saddle": "C–H 1.48 Å, H–O 1.12 Å", "log10_prefactor": 13.7}], "chd*": [{"step": "chd* → cyclo[CH2CHCHCHCHCH]* + H*", "rev-vdW-DF2": [-0.62, 0.29, 10.2, 10.7, 11.1], "r²SCAN+rVV10": [-0.73, 0.28, 10.3, 10.8, 11.1], "optB88-vdW": [-0.52, 0.32, 9.9, 10.4, 10.8], "RPBE": [-0.45, 0.31, 10.0, 10.5, 10.9], "bonds_at_the_saddle": "C–H 1.14 Å", "log10_prefactor": 13.3}, {"step": "chd* → chd(g)", "rev-vdW-DF2": [2.4, 2.4, -7.2, -2.7, 0.4], "r²SCAN+rVV10": [2.81, 2.81, -11.5, -6.3, -2.7], "optB88-vdW": [2.3, 2.3, -6.1, -1.9, 1.1], "RPBE": [0.7, 0.7, 11.0, 12.2, 13.1], "log10_prefactor": 18.4}]}, "the_precursor_alone": {"about": "One dose and purge of the precursor on the clean face at 400 °C, in rev-vdW-DF2's simulation.", "gases_given_off_less_taken_up_per_nm2": {"H2(g)": 6.8, "Rh(MeCp)(chd)(g)": -1.7, "C6H6(g)": 0.38, "chd(g)": 0.0058}, "left_on_each_nm2": {"CCHCHC*": 2.4, "CCHCHCHC*": 1.7}, "one_of_its_routes": "Rh(MeCp)(chd)(g) → Rh(s) + C6H6(g) + CCHCHCHC* + 1/4 CCHCHC* + 11/4 H2(g)", "steps": [{"step": "Rh(MeCp)(chd)(g) → Rh(MeCp)(chd)*", "values": "as above"}, {"step": "Rh(MeCp)(chd)* → Rh(cyclo[C(CH2)CHCHCHCH])(chd)* + H*", "values": "as above"}, {"step": "Rh(cyclo[C(CH2)CHCHCHCH])(chd)* → Rh(chd)* + cyclo[C(CH2)CHCHCHCH]*", "values": "as above"}, {"step": "Rh(chd)* → Rh(cyclo[CH2CHCHCHCHCH])* + H*", "values": "as above"}, {"step": "Rh(cyclo[CH2CHCHCHCHCH])* → Rh* + cyclo[CH2CHCHCHCHCH]*", "values": "as above"}, {"step": "cyclo[CH2CHCHCHCHCH]* → C6H6* + H*", "values": "as above"}, {"step": "cyclo[C(CH2)CHCHCHCH]* → cyclo[C(CH)CHCHCHCH]* + H*", "values": "as above"}, {"step": "C6H6* → C6H6(g)", "values": "as above"}, {"step": "cyclo[C(CH)CHCHCHCH]* → cyclo[C(C)CHCHCHCH]* + H*", "values": "as above"}, {"step": "cyclo[C(C)CHCHCHCH]* → cyclo[C(C)CCHCHCH]* + H*", "values": "as above"}, {"step": "cyclo[C(C)CCHCHCH]* → CCHCHCHCC*", "values": "as above"}, {"step": "CCHCHCHCC* → CCHCHCHC* + C*", "values": "as above"}, {"step": "C* + H* → CH*", "times": "1/2", "rev-vdW-DF2": [-0.28, 0.74, 5.5, 6.9, 7.8], "r²SCAN+rVV10": [-0.17, 0.82, 4.7, 6.2, 7.3], "optB88-vdW": [-0.35, 0.74, 5.5, 6.9, 7.9], "RPBE": [-0.37, 0.73, 5.6, 7.0, 8.0], "bonds_at_the_saddle": "C–H 1.61 Å", "log10_prefactor": 13.4}, {"step": "CH* + C* → CHC*", "times": "1/4", "rev-vdW-DF2": [0.45, 1.33, -1.1, 1.3, 3.1], "r²SCAN+rVV10": [0.57, 1.42, -2.1, 0.5, 2.4], "optB88-vdW": [0.45, 1.31, -1.0, 1.5, 3.2], "RPBE": [0.42, 1.3, -0.8, 1.6, 3.3], "bonds_at_the_saddle": "C–C 2.29 Å", "log10_prefactor": 13.0}, {"step": "CHC* + CH* → CHCHC*", "times": "1/4", "rev-vdW-DF2": [0.07, 1.21, 0.1, 2.3, 3.9], "r²SCAN+rVV10": [0.16, 1.35, -1.4, 1.2, 2.9], "optB88-vdW": [0.0, 1.17, 0.5, 2.7, 4.2], "RPBE": [0.01, 1.19, 0.3, 2.5, 4.1], "bonds_at_the_saddle": "C–C 2.00 Å", "log10_prefactor": 13.0}, {"step": "CHCHC* + C* → CCHCHC*", "times": "1/4", "values": "as above"}, {"step": "2 H* → H2*, with no saddle by assumption", "times": "11/4", "note": "Many starts of H2* fell apart as they relaxed on the learned potential PET-MAD, so the simulation lets it split and rejoin with no saddle, beside any path that has one. DFT didn't test that.", "reaction_energy_eV": {"rev-vdW-DF2": 0.57, "r²SCAN+rVV10": 0.62, "optB88-vdW": 0.53, "RPBE": 0.53}}, {"step": "H2* → H2(g)", "times": "11/4", "rev-vdW-DF2": [0.47, 0.47, 9.4, 10.2, 10.7], "r²SCAN+rVV10": [0.65, 0.65, 7.4, 8.6, 9.3], "optB88-vdW": [0.39, 0.39, 10.3, 10.9, 11.3], "RPBE": [0.22, 0.22, 12.0, 12.3, 12.6], "log10_prefactor": 14.3}, {"step": "Rh* → Rh(s)", "values": "as above"}]}, "by_thermodynamics": {"about": "Each reactant's most favourable overall reaction by itself or with the film, whatever its rate, among the calculated solids and this network's gases, by rev-vdW-DF2's free energy at 300 °C.", "Rh(MeCp)(chd)": {"reaction": "Rh(MeCp)(chd)(g) → Rh(s) + 33/4 C(s) + 15/4 CH4(g)", "electronic energy, and free energy at 200, 300 and 400 °C with each gas at 1 bar, in eV": {"rev-vdW-DF2": [-4.95, -6.7, -7.03, -7.34], "r²SCAN+rVV10": [-5.11, -6.86, -7.19, -7.49], "optB88-vdW": [-5.15, -6.9, -7.22, -7.53], "RPBE": [-4.02, -5.77, -6.1, -6.41]}, "agreement": "The functionals agree on the sign at 300 °C, where they differ by up to 1.12 eV, or 16% of its mean size."}, "O2": {"reaction": "Rh(s) + O2(g) → RhO2(s)", "electronic energy, and free energy at 200, 300 and 400 °C with each gas at 1 bar, in eV": {"rev-vdW-DF2": [-2.83, -1.84, -1.65, -1.45], "r²SCAN+rVV10": [-3.03, -2.04, -1.85, -1.66], "optB88-vdW": [-3.05, -2.07, -1.87, -1.68], "RPBE": [-1.83, -0.85, -0.65, -0.46]}, "agreement": "The functionals agree on the sign at 300 °C, where they differ by up to 1.22 eV, or 81% of its mean size."}, "NH3": {"reaction": "NH3(g) → 3/2 H2(g) + 1/2 N2(g)", "electronic energy, and free energy at 200, 300 and 400 °C with each gas at 1 bar, in eV": {"rev-vdW-DF2": [0.84, -0.01, -0.12, -0.24], "r²SCAN+rVV10": [0.99, 0.14, 0.03, -0.09], "optB88-vdW": [0.77, -0.08, -0.19, -0.31], "RPBE": [0.8, -0.05, -0.16, -0.28]}, "agreement": "The functionals disagree on the sign at 300 °C, where they differ by up to 0.22 eV, or 176% of its mean size."}}, "decomposition_in_the_gas": {"method": "Single points in Gaussian bases in our DFT code, on PBE0-D3(BJ) structures, for the single steps that a search with the learned potential OrbMol-v2 found likeliest. Saddles have transition-state theory's rates, and bonds that break without one a ceiling, from rejoining at every collision. The rates are for 10 Pa of the vapour in 100 Pa of N2, and are forward ones alone, so less is lost where the products rejoin. Surfaces, chains and routes of several steps aren't counted, and can be far faster. Against 5 measured rates of silanes' and aluminium alkyls' eliminations at high pressure, the rates were off by a mean factor of 18.1 in ωB97M-V, 19.8 in PBE0-D3(BJ) and 86.0 in r²SCAN-D4. As free-energy barriers, in ωB97M-V, 8 differences between them of over 0.2 eV (0.68 on average) were 29% off, and 100% had the right sign. So ωB97M-V missed our pass mark (tenfold, with differences under 50% off and 85% right in sign). No transition metal's rate was checked, nor the slowing at low pressure. These rates aren't in the simulation.", "Rh(MeCp)(chd)": {"fastest_at_400_°C": "Rh(MeCp)(chd) → Rh(MeCp) + chd", "doubts": ["A cyclic diene can pass its hydrogens to the metal and on to another ligand, or lose them as H2, in several steps, which the total lacks.", "Some of these results are doubtful; see the notes after them."], "log10 of a ceiling on the calculated channels' forward rate per second at 200, 300 and 400 °C": {"ωB97M-V": [-13.5, -7.5, -3.3], "PBE0-D3(BJ)": [-15.7, -9.3, -4.8], "r²SCAN-D4": [-18.0, -11.2, -6.4], "ωB97M(2)": [-20.7, -13.4, -8.3], "CCSD(T)": [-19.2, -12.2, -7.3]}, "notes_on_the_results": {"doubts": ["The fastest channel, Rh(MeCp)(chd) → Rh(MeCp) + chd, needs a change of spin, so its real rate may be lower by many powers of ten.", "ωB97M-V's energy of Rh(MeCp)(chd) → Rh(MeCp) + chd is 52 kJ/mol below CCSD(T)'s 373 (both electronic), so the main value is unsure."]}}, "O2": {"fastest_at_400_°C": "O2 → 2 O", "log10 of a ceiling on the calculated channels' forward rate per second at 200, 300 and 400 °C": {"ωB97M-V": [-48.3, -38.7, -32.0], "PBE0-D3(BJ)": [-49.1, -39.4, -32.5], "r²SCAN-D4": [-51.4, -41.2, -34.1], "ωB97M(2)": [-47.9, -38.4, -31.7], "CCSD(T)": [-45.8, -36.6, -30.2]}}, "NH3": {"fastest_at_400_°C": "NH3 → NH2 + H", "log10 of a ceiling on the calculated channels' forward rate per second at 200, 300 and 400 °C": {"ωB97M-V": [-38.2, -29.6, -23.6], "PBE0-D3(BJ)": [-36.8, -28.6, -22.7], "r²SCAN-D4": [-36.3, -28.1, -22.3], "ωB97M(2)": [-38.4, -29.8, -23.8], "CCSD(T)": [-37.9, -29.4, -23.5]}}}}, "simulated_growth": {"about": "Simulated every 25 °C. Growth is the metal's atoms a nm² in the last cycle, and counts from 0.15. It's unlimited, as in chemical vapour deposition, if it's over 30 or if a dose of the precursor by itself still deposits over a quarter as much after 200 to 1,900 s of it, on the shared steps, which lack any traps or routes that this cycle's add. That deposit may then still be changing, by tenfold or more. What one reactant deposits otherwise is named at about that share, and etching is a net loss of the metal. Such rates assume an endless supply of gas. Self-limited growth needn't be saturated, since the cycle may clear the residues that stop a reactant by itself. A window is where growth is self-limited, the metal's share of the deposit is within 9 at.% of the film's, the precursor doesn't go on depositing with its residues, and no foreign solid is named. One is named only if it's favoured at the end of every dose (in unlimited growth, of the precursor's), among the elements and the incomplete set of compounds, nearly all binary, that were calculated. The face also has to hold over one atom a nm² of each of its foreign elements, even if only in whole ligands, so a solid may be favoured within a window too. Of several, the one that gains most for each of its atoms is named, though another may be more stable. Where the cycles swing, and no solid passes that test in all of them, one that passes it in over half of them is named. Wherever growth passed those tests as self-limited, up to five cycles were also run with the precursor's dose 100 times as long, and likewise with that of any co-reactant with Al or Zn. The precursor's part of a deposit is its metal, and that co-reactant's is all the rest. Unless that part was then under 4.5 atoms a nm², or under 7.5 times the usual growth, whole runs followed with the dose 10 and 100 times as long, and one that swings gives its mean. A rise from one length to the next is steep if each usual dose's length adds over 0.15 atoms a nm², and over a quarter of the usual growth. Growth doesn't count as self-limited where that part passes 45 atoms a nm² (80 for the precursor on a metal, with a co-reactant of Si or B, or with one of Al or Zn where the precursor alone deposits under 0.15) with or after a steep rise, even if it then levels off. Where the hundredfold dose gave under 45, but over 13.5 and over 22.5 times the usual growth, a dose 1,000 times as long was run too, which counts only if its own rise is steep. All those runs start from the clean face, which a longer dose can poison sooner, so a rise can be missed. The amounts are given up to 400 °C, and not for the further runs. All four functionals put every checked deposition from a halide, a carbonyl or RuO4 too far uphill, by about half of its enthalpy's mean size, so a lack of growth, or etching, may be false even where they agree.", "doubt": "Its outcome depends on steps whose tops weren't found. The precursor's carbon has no sink in the model's main runs, so any that stays shuts the face, and limits the growth by assumption. A lack of deposition by the precursor alone, or a window's upper end, is therefore no sign that it's stable. In the other limit, if its carbon can also become graphite with no barrier, which may be too easy, the precursor alone first goes on depositing at 375 °C in rev-vdW-DF2. Only bare C atoms and chains become graphite, so any other fragments can jam the face, and delay that by over 100 K. RhO2 leaves as fast as its vapour pressure in the model allows at 350 to 400 °C in RPBE. That rate is an upper bound, and the pressure can be several powers of ten off, so any etching, onset or end of growth there is unsure. Up to 400 °C the film is etched as RhO2 in only some functionals (375 to 400 °C in RPBE), so that may be their error. At 375 °C that gas's vapour pressure is about 1e-17 Pa in rev-vdW-DF2, 1e-23 Pa in r²SCAN+rVV10, 1e-18 Pa in optB88-vdW and 1e-5 Pa in RPBE.", "rev-vdW-DF2": {"outcomes": {"50 to 125 °C": "no growth of Rh, with solid C favoured", "150 to 650 °C": "self-limited growth"}, "°C": [100, 150, 200, 250, 300, 350, 400], "Rh in a cycle": [0, 2.6, 3.3, 3.1, 2.5, 2.2, 1.7], "Rh from the precursor alone, with no sink for its carbon": [0, 0, 0, 0, 0, 0, 0], "Rh from the precursor alone, if its residues can form solids, and its carbon graphite, with no barrier": [0, 0, 0, 0, 0, 0, 2.4], "C left in broken ligands by its first dose": [17, 18, 19, 19, 19, 18, 18], "at_125_°C_where_the_cycles_give_no_growth": {"left_on_each_nm2": {"O*": 14, "RhO(chd)*": 2.4, "CHCCH*": 0.41}, "most_limiting_step": "The face is still slowly filling with C, of which the doses remove less than they bring."}}, "r²SCAN+rVV10": {"outcomes": {"50 to 150 °C": "no growth of Rh, with solid C favoured", "175 to 200 °C": "self-limited growth, with solid C favoured", "225 to 650 °C": "self-limited growth"}, "°C": [100, 150, 200, 250, 300, 350, 400], "Rh in a cycle": [0, 0, 2.2, 3.3, 3.2, 2.9, 2.5], "Rh from the precursor alone, with no sink for its carbon": [0, 0, 0, 0, 0, 0, 0], "Rh from the precursor alone, if its residues can form solids, and its carbon graphite, with no barrier": [0.013, 0, 0, 0, 0, 0, 2.7], "C left in broken ligands by its first dose": [18, 18, 19, 19, 19, 19, 19], "at_150_°C_where_the_cycles_give_no_growth": {"left_on_each_nm2": {"O*": 14, "CCHC*": 3.5, "RhO(chd)*": 0.88, "CHCCH*": 0.1}, "most_limiting_step": "Rh(chd)* → Rh(cyclo[CH2CHCHCHCHCH])* + H*, in the dose and purge of O2. Its barrier on the bare face is 0.51 eV. Made ten times faster both ways, it raises the growth a few cycles later from 1e-05 to 9.4e-05, the most of 25 tried that pile up no residue. Over the last 20 of 200 more cycles the mean growth is 8.6e-05 with that haste, and 9.3e-06 without."}}, "optB88-vdW": {"outcomes": {"50 to 125 °C": "no growth of Rh, with solid C favoured", "150 °C": "no growth of Rh, with solid RhO2 favoured", "175 °C": "self-limited growth, with solid C favoured", "200 to 650 °C": "self-limited growth"}, "°C": [100, 150, 200, 250, 300, 350, 400], "Rh in a cycle": [0, 0, 3.4, 3.3, 2.9, 2.9, 1.9], "Rh from the precursor alone, with no sink for its carbon": [0, 0, 0, 0, 0, 0, 0], "Rh from the precursor alone, if its residues can form solids, and its carbon graphite, with no barrier": [0, 0, 0, 0, 0, 0.021, 2.7], "earlier_cycles_that_did_grow_where_the_last_doesn't,_if_ten_or_more": {"150 °C": 15}, "C left in broken ligands by its first dose": [16, 17, 19, 19, 19, 19, 18], "at_150_°C_where_the_cycles_give_no_growth": {"left_on_each_nm2": {"O*": 14, "CHCCH*": 3.1, "RhO(chd)*": 1.0}, "most_limiting_step": "None was found within a few cycles, but making CHCCH* → CHC* + CH* ten times faster both ways helps later. Over the last 20 of 200 more cycles the mean growth is 6.4e-08 with that haste, and 2.1e-08 without. No other step was followed so long."}}, "RPBE": {"outcomes": {"50 to 300 °C": "no growth of Rh, with solid RhO2 favoured", "325 to 350 °C": "no growth of Rh", "375 to 650 °C": "etching"}, "°C": [100, 150, 200, 250, 300, 350, 400], "Rh in a cycle": [0, 0, 0, 0, 0, -0.074, -1.5], "Rh from the precursor alone, with no sink for its carbon": [0, 0, 0, 0, 0, 0, 0], "Rh from the precursor alone, if its residues can form solids, and its carbon graphite, with no barrier": [0, 0, 0, 0, 0, 0, 0], "C left in broken ligands by its first dose": [0, 0, 0, 0, 0, 0, 0], "at_350_°C_where_the_cycles_give_no_growth": {"left_on_each_nm2": {"O*": 8.0}}}, "rev-vdW-DF2, if every adsorbate crowds every other": {"50 to 300 °C": "no growth of Rh, with solid C favoured", "325 °C": "no growth of Rh, with solid RhO2 favoured", "350 to 650 °C": "self-limited growth"}}, "one_simulated_cycle": {"about": "Cycle 3 of rev-vdW-DF2's simulation at 275 °C, on each nm². Only the largest amounts are given.", "doses": [{"dose": "Rh(MeCp)(chd)", "gases_given_off_less_taken_up": {"H2(g)": 5.8, "H2O(g)": 3.8, "Rh(MeCp)(chd)(g)": -2.8, "CO2(g)": 2.8, "C6H6(g)": 2.2, "CO(g)": 0.081}, "left_after_its_purge": {"O*": 3.9, "CCHCHCHC*": 2.0, "CCHCHC*": 1.8, "C*": 0.19}}, {"dose": "O2", "gases_given_off_less_taken_up": {"O2(g)": -25, "CO2(g)": 18, "H2O(g)": 4.1, "H2(g)": 0.78}, "left_after_its_purge": {"O*": 13}}, {"dose": "NH3", "gases_given_off_less_taken_up": {"O2(g)": 0.018}, "left_after_its_purge": {"O*": 13}}]}, "simulated_window_up_to_400_°C": {"rev-vdW-DF2": "150 to 400 °C", "r²SCAN+rVV10": "225 to 400 °C", "optB88-vdW": "200 to 400 °C", "RPBE": "none", "agreement": "The functionals disagree on whether there is one.", "rev-vdW-DF2, if every adsorbate crowds every other": "350 to 400 °C", "rev-vdW-DF2, if the steps whose tops weren't found have no barrier": "175 to 400 °C", "what the precursor's own deposition leaves of each window if its carbon can also become graphite with no barrier": {"rev-vdW-DF2": "150 to 350 °C", "r²SCAN+rVV10": "225 to 375 °C", "optB88-vdW": "200 to 350 °C"}, "caveat": "Within rev-vdW-DF2's window, a long dose of the precursor by itself favours solid C. It might go on decomposing on that solid, which the model can't show, so a real window may end far lower.", "solids_within_a_cycle": "At 275 °C rev-vdW-DF2 favours solid C after Rh(MeCp)(chd), by 0.88 eV an atom; and RhO2 after O2, by 0.39 eV an atom; and RhO2 after NH3, by 0.39 eV an atom. The model keeps such atoms on top, for another dose to remove, so a real film may be less pure, or that solid.", "self-limited growth, without the window's other conditions": {"rev-vdW-DF2": "150 to 400 °C", "r²SCAN+rVV10": "175 to 400 °C", "optB88-vdW": "175 to 400 °C", "RPBE": "none"}}}